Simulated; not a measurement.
{"title": "H* + H* → H₂(g), at two top atoms that face each other across a trough (Ge–H and Ge–H) on H-covered Si(110)", "sort": "recombinative desorption", "process": "epitaxy on Si from the vapour, or its doping, pretreatment or contamination", "equation": "H* + H* → H₂(g)", "surface": "H-covered Si(110): unreconstructed. Each dangling bond bears H. The site is two top atoms that face each other across a trough (Ge and Ge), which each bear H. In the equation, * marks a group on the surface.", "series": [{"series": "recombinative desorption, as the site changes (reaction: H* + H* → H₂(g); crystal: Si; face: (110); cover of the other sites: H; site's atoms: Ge and Ge)", "what_changes": "the site", "here": "at two top atoms that face each other across a trough (Ge–H and Ge–H)"}, {"series": "recombinative desorption, as the site's atoms change (reaction: H* + H* → H₂(g); crystal: Si; face: (110); cover of the other sites: H; site: two top atoms that face each other across a trough)", "what_changes": "the site's atoms", "here": "at two top atoms that face each other across a trough (Ge–H and Ge–H)"}, {"series": "recombinative desorption, as the reaction changes (crystal: Si; face: (110); cover of the other sites: H; site: two top atoms that face each other across a trough; site's atoms: Ge and Ge)", "what_changes": "the reaction", "here": "H* + H* → H₂(g), at two top atoms that face each other across a trough (Ge–H and Ge–H)"}], "method": {"slab": "The slab has 5 atomic layers, and was built at the bulk's r²SCAN+rVV10 lattice constants. Its lowest layer is held, as is the underside's ending of H. The top's reconstruction and cover were chosen, and weren't tested against others. For this record DFT relaxed all but the 24 held atoms of the slab's 84 (Ge₂Si₅₈H₂₄), in a periodic cell of 11.53 by 10.87 Å at 90° (1.25 nm²) that is 25 Å high.", "dft": "Plane-wave PAW DFT in our DFT code, with a cutoff of 510 eV (around which the plane waves fade out), a 2×2 mesh of k-points shifted from Γ by 0.5 and 0.5 of a step, Gaussian smearing of 0.02 eV and a dipole correction. Each gas is one molecule in a box, at the same cutoff. Structures were converged on r²SCAN+rVV10's own forces, to 0.03 eV/Å unless a doubt says otherwise, by our optimiser, in which a learned potential only chooses the next point. Each energy is then a single point with a search for lower electronic states, magnetic ones included. The values in HSE06-D3(BJ), rev-vdW-DF2 and RPBE are such single points on r²SCAN+rVV10's structures, and not those methods' own minima or saddles. RPBE has no dispersion term, so can put a state that dispersion binds, as it does a large adsorbed molecule, far too high.", "search": "Paths were searched with the potential PET-MAD (PET-MAD-S 1.6, learned from r²SCAN without spin), with D3(BJ) added. From 1 choice of reacting atoms it relaxed 95 poses with the bonds half made, tried to climb from 1 of them to saddles, and drove the bonds from 10 other starts, and found 10 paths, repeats included. 2 of the lowest paths were then tried in DFT. The record gives one that runs downhill from the gas if there is one, and otherwise the lowest, preferring those without side reactions. Each saddle has a negative curvature in DFT, and was followed down on both sides. A lower path, or another reaction altogether, may exist.", "zero_point_terms": "They are harmonic, from the vibrations of 14 atoms at and around the reacting bonds, with all the others held. Each is for r²SCAN+rVV10's own states, and needn't suit a method whose value is between others."}, "known_errors": ["This sort of step missed our check against measurements. Against 6 measured barriers to the desorption of H₂ from Si, Ge and diamond, and of HCl and HBr from Ge, with zero-point terms added and the lowest of our mechanisms for each, r²SCAN+rVV10 was off by 0.33 eV on average (15% of their mean size), and too high in 4. On the same structures the error was 0.34 eV (15%) in HSE06-D3(BJ), 0.43 eV (19%) in rev-vdW-DF2, 0.49 eV (21%) in RPBE. Of 8 differences over 0.3 eV between those cases, r²SCAN+rVV10 had the right sign in 8, and was off by 0.63 eV (39%) on average. Most of the references rest on desorption peaks with an assumed prefactor, and are uncertain by about 15%. The largest misses, on diamond, are each for one mechanism. ", "In 94 random steps of this kind, a second search with two to four times the tries found a path more than 0.1 eV lower, or one with no barrier, in 6, where barriers averaged 1.0 eV. Six slower ones hadn't ended, and neither search can find a mechanism that wasn't among its routes.", "On our structures, mostly of non-metals, VASP's single points repeated 133 of r²SCAN+rVV10's barriers to 0.008 eV on average (1% of their mean size), and 159 reaction energies to 0.012 eV (1%). A finer k-mesh moved such values by under 0.01 eV on average (under 1%), and by 0.17 eV at most.", "Energies are electronic ones, extrapolated to no smearing, with no zero-point, thermal or entropy terms and no spin–orbit coupling. They hold for this slab and coverage, and the slab's size wasn't varied for this case."], "reacting_bonds": {"site_and_mechanism": "the two groups join and leave", "bonds_to_form": ["H83–H84"], "bonds_to_break": ["Ge5–H83", "Ge8–H84"]}, "outcome": "One saddle was found on the path.", "values": [{"quantity": "barrier", "definition": "The energy of the saddle less that of the surface before the step.", "eV": {"r²SCAN+rVV10": 1.84, "HSE06-D3(BJ)": 1.85, "rev-vdW-DF2": 1.69, "RPBE": 1.68}, "agreement": "The slab's 3 methods with dispersion span 0.16 eV, or 9% of r²SCAN+rVV10's value.", "zero_point_term_to_add_eV": {"r²SCAN+rVV10": -0.09}}, {"quantity": "reverse barrier", "definition": "The energy of the saddle less that of the path's end.", "eV": {"r²SCAN+rVV10": 0.12, "HSE06-D3(BJ)": 0.1, "rev-vdW-DF2": 0.12, "RPBE": 0.26}, "agreement": "The slab's 3 methods with dispersion span 0.02 eV, or 17% of r²SCAN+rVV10's value.", "zero_point_term_to_add_eV": {"r²SCAN+rVV10": 0.05}}, {"quantity": "reaction energy", "definition": "The energy of the products apart less that of the surface before the step. It's negative where the step releases energy. The surface after is the lowest of 3 relaxed forms.", "eV": {"r²SCAN+rVV10": 1.74, "HSE06-D3(BJ)": 1.8, "rev-vdW-DF2": 1.59, "RPBE": 1.42}, "agreement": "The slab's 3 methods with dispersion agree on the sign, and span 0.21 eV, or 12% of r²SCAN+rVV10's value. RPBE, without dispersion, has the same sign as r²SCAN+rVV10.", "zero_point_term_to_add_eV": {"r²SCAN+rVV10": -0.14}}, {"quantity": "reaction energy before anything leaves", "definition": "The energy of the path's end less that of the surface before the step.", "eV": {"r²SCAN+rVV10": 1.72, "HSE06-D3(BJ)": 1.76, "rev-vdW-DF2": 1.57, "RPBE": 1.42}, "agreement": "The slab's 3 methods with dispersion agree on the sign, and span 0.19 eV, or 11% of r²SCAN+rVV10's value. RPBE, without dispersion, has the same sign as r²SCAN+rVV10.", "zero_point_term_to_add_eV": {"r²SCAN+rVV10": -0.14}}, {"quantity": "desorption energy of what leaves", "definition": "The energy of the products apart less that of the path's end. It includes the surface's relaxation afterwards, and no barrier to it was searched for.", "eV": {"r²SCAN+rVV10": 0.02, "HSE06-D3(BJ)": 0.05, "rev-vdW-DF2": 0.03, "RPBE": -0.01}, "agreement": "The slab's 3 methods with dispersion agree on the sign, and span 0.03 eV.", "zero_point_term_to_add_eV": {"r²SCAN+rVV10": -0.01}}], "rate_constants": {"about": "log₁₀ of rates in s⁻¹ over one saddle at one site, by harmonic transition-state theory. Each takes its method's energies, and r²SCAN+rVV10's quantum vibrations of the atoms that the zero-point terms cover, with those under 50 cm⁻¹ raised to that. The spread is that of the methods with dispersion. It isn't the whole error, since tunnelling, other paths, anharmonic motion and the other atoms' entropy are left out. None is given where a barrier is too low for the theory, or from a molecule that the method binds by under 3kT. They haven't been checked against measurements, and aren't rates of growth or etching.", "tables": [{"of": "From the surface before the step over the saddle.", "rates": [{"celsius": 400, "log10_per_second": {"r²SCAN+rVV10": 0.9, "HSE06-D3(BJ)": 0.8, "rev-vdW-DF2": 2.0, "RPBE": 2.1}, "spread_in_decades": 1.2}, {"celsius": 600, "log10_per_second": {"r²SCAN+rVV10": 4.1, "HSE06-D3(BJ)": 4.0, "rev-vdW-DF2": 4.9, "RPBE": 5.0}, "spread_in_decades": 0.9}, {"celsius": 800, "log10_per_second": {"r²SCAN+rVV10": 6.1, "HSE06-D3(BJ)": 6.0, "rev-vdW-DF2": 6.8, "RPBE": 6.8}, "spread_in_decades": 0.8}, {"celsius": 1000, "log10_per_second": {"r²SCAN+rVV10": 7.5, "HSE06-D3(BJ)": 7.4, "rev-vdW-DF2": 8.0, "RPBE": 8.1}, "spread_in_decades": 0.6}]}]}, "states": {"about": "All of these are r²SCAN+rVV10's, unless a key names another method. An atom's number is its place in the cell, and a bonded neighbour is any atom within about 1.3 times the sum of the covalent radii, which at a saddle can be a mere contact. Energies count from the surface before the step, with any arriving gas far away. An imaginary wavenumber is from DFT's curvature along a direction that the optimiser's model gave, so its size is a lower limit. Stiff vibrations are the harmonic ones above 1300 cm⁻¹, of the atoms around the reacting bonds alone. Bader's charges are left out where their basins were doubtful, and on a slab with covalent bonds between like atoms, where their signs can mislead. Löwdin's are on another scale, and are too positive by the electrons that their orbitals miss, as their mean shows. Atoms' moments are Hirshfeld's. A slab's gap and edges are those of the whole thin slab at its k-points, surface states and underside included, so they aren't the material's own. Those points omit Γ, so they can overstate even the slab's gap, and serve only to compare states. Where a molecule has no bound empty level, its LUMO is a state of its box. The dipole is the whole cell's, and is positive where its positive end is on top.", "in_order": [{"state": "the surface before the step", "is": "a minimum", "energy_eV": 0.0, "lengths_Å": {"H83–H84": 3.0, "Ge5–H83": 1.54, "Ge8–H84": 1.54}, "stiff_vibrations_per_cm": [2053, 2061, 2147, 2149, 2153, 2158], "bonded_neighbours_Å": {"Ge5": "H83 1.54, Si2 2.38, Si3 2.38, Si17 2.39", "Ge8": "H84 1.54, Si10 2.38, Si11 2.38, Si20 2.39", "H83": "Ge5 1.54", "H84": "Ge8 1.54"}, "loewdin_charges_e": {"Ge5": 0.01, "Ge8": 0.01, "H83": -0.02, "H84": -0.02, "mean of all atoms": 0.04}, "gap_eV": {"r²SCAN+rVV10": 2.05, "HSE06-D3(BJ)": 2.49}, "band_edges_from_the_vacuum_eV": {"r²SCAN+rVV10": {"highest_filled": -5.28, "lowest_empty": -3.23}, "HSE06-D3(BJ)": {"highest_filled": -5.51, "lowest_empty": -3.02}}, "dipole_e_Å": 0.0}, {"state": "the path's start", "is": "a minimum", "energy_eV": 0.0, "lengths_Å": {"H83–H84": 2.99, "Ge5–H83": 1.54, "Ge8–H84": 1.54}}, {"state": "the saddle", "is": "a saddle", "energy_eV": 1.84, "lengths_Å": {"H83–H84": 0.77, "Ge5–H83": 2.51, "Ge8–H84": 2.49}, "angles_deg": {"Ge5–H83–H84": 139, "Ge8–H84–H83": 141}, "imaginary_wavenumber_per_cm": 266, "stiff_vibrations_per_cm": [2148, 2151, 2156, 2159, 3769], "bonded_neighbours_Å": {"Ge5": "Si3 2.37, Si2 2.37, Si17 2.38", "Ge8": "Si10 2.36, Si11 2.37, Si20 2.38", "H83": "H84 0.77", "H84": "H83 0.77"}, "loewdin_charges_e": {"Ge5": -0.06, "Ge8": -0.06, "H83": 0.02, "H84": 0.02, "mean of all atoms": 0.04}, "moments_muB": {"cell": 0.0, "Ge8": -0.47, "Ge5": 0.47}, "gap_eV": {"r²SCAN+rVV10": 1.0, "HSE06-D3(BJ)": 1.36}, "dipole_e_Å": -0.02}, {"state": "the path's end", "is": "a minimum", "energy_eV": 1.72, "lengths_Å": {"H83–H84": 0.74, "Ge5–H83": 4.02, "Ge8–H84": 3.77}, "stiff_vibrations_per_cm": [2148, 2149, 2153, 2158, 4413], "bonded_neighbours_Å": {"Ge5": "Si2 2.37, Si3 2.37, Si17 2.37", "Ge8": "Si11 2.37, Si10 2.37, Si20 2.37", "H83": "H84 0.74", "H84": "H83 0.74"}, "loewdin_charges_e": {"Ge5": -0.06, "Ge8": -0.06, "H83": 0.04, "H84": 0.04, "mean of all atoms": 0.04}, "moments_muB": {"cell": 0.0, "Ge5": 0.53, "Ge8": -0.52}, "gap_eV": {"r²SCAN+rVV10": 1.03, "HSE06-D3(BJ)": 1.41}, "dipole_e_Å": -0.03}, {"state": "the surface after the step", "is": "a minimum", "stiff_vibrations_per_cm": [2148, 2150, 2153, 2158], "bonded_neighbours_Å": {"Ge5": "Si2 2.37, Si3 2.37, Si17 2.37", "Ge8": "Si11 2.37, Si10 2.37, Si20 2.37"}, "loewdin_charges_e": {"Ge5": -0.06, "Ge8": -0.06, "mean of all atoms": 0.04}, "moments_muB": {"cell": 0.0, "Ge8": -0.53, "Ge5": 0.53}, "gap_eV": {"r²SCAN+rVV10": 1.03, "HSE06-D3(BJ)": 1.41}, "band_edges_from_the_vacuum_eV": {"r²SCAN+rVV10": {"highest_filled": -5.07, "lowest_empty": -4.04}, "HSE06-D3(BJ)": {"highest_filled": -5.24, "lowest_empty": -3.83}}, "dipole_e_Å": -0.03}, {"state": "the leaving gas", "is": "a molecule of H₂", "lengths_Å": {"H83–H84": 0.74}, "stiff_vibrations_per_cm": [4431], "bonded_neighbours_Å": {"H83": "H84 0.74", "H84": "H83 0.74"}, "loewdin_charges_e": {"H83": 0.04, "H84": 0.04, "mean of all atoms": 0.04}, "homo_lumo_gap_eV": {"r²SCAN+rVV10": 10.91, "HSE06-D3(BJ)": 11.49}}]}, "structures": {"about": "Positions in Å of the reacting groups and the atoms that hold them, with the vacuum along +z. The slab is periodic in its plane, so two bonded atoms may be printed a cell apart. The minima and saddles are r²SCAN+rVV10's.", "the path's start": "Si2 3.82 1.35 14.89; Si3 7.72 1.35 14.89; Ge5 5.77 2.70 14.91; Ge8 3.84 6.81 14.91; Si10 1.89 8.17 14.89; Si11 5.79 8.17 14.89; Si17 5.77 4.08 12.96; Si20 3.84 5.43 12.96; H83 5.76 3.61 16.15; H84 3.85 5.91 16.15", "the saddle": "Si2 3.81 1.34 14.90; Si3 7.74 1.33 14.90; Ge5 5.78 2.65 14.89; Ge8 3.83 6.86 14.88; Si10 1.86 8.18 14.89; Si11 5.80 8.18 14.89; Si17 5.77 4.08 12.98; Si20 3.84 5.43 12.98; H83 4.99 4.44 16.47; H84 4.60 5.10 16.45", "the path's end": "Si2 3.81 1.36 14.90; Si3 7.71 1.36 14.90; Ge5 5.76 2.70 14.88; Ge8 3.85 6.81 14.88; Si10 1.89 8.15 14.90; Si11 5.80 8.16 14.90; Si17 5.77 4.09 12.95; Si20 3.84 5.42 12.95; H83 4.86 4.58 18.32; H84 4.49 5.21 18.23"}, "run_times": ["relaxations with the learned potential PET-MAD and D3(BJ) (84 atoms): 23 s on 8 vCPUs (AMD EPYC).", "search for the step's paths with the learned potential PET-MAD and D3(BJ) (84 atoms): 715 s on 16 vCPUs (AMD EPYC).", "r²SCAN+rVV10 relaxation in our DFT code, with the learned potential PET-MAD choosing the steps, 6 runs (82 to 84 atoms): 48 to 215 s each on 16 vCPUs (AMD EPYC).", "r²SCAN+rVV10 single point in our DFT code, with a search for lower electronic states, 10 runs (82 to 84 atoms): 88 to 411 s each on 16 vCPUs (AMD EPYC, Intel Xeon).", "r²SCAN+rVV10 search for saddles and their ends in our DFT code, with the learned potential PET-MAD choosing the steps (84 atoms): 987 s on 16 vCPUs (AMD EPYC).", "r²SCAN+rVV10 relaxation of a molecule in our DFT code, with the learned potential PET-MAD choosing the steps (2 atoms): 26 s on 8 vCPUs (AMD EPYC).", "r²SCAN+rVV10 single point of a molecule in our DFT code, with a search for lower electronic states (2 atoms): 14 s on 8 vCPUs (AMD EPYC).", "rev-vdW-DF2 single point of a molecule in our DFT code, with a search for lower electronic states (2 atoms): 15 s on 8 vCPUs (AMD EPYC).", "RPBE single point of a molecule in our DFT code, with a search for lower electronic states (2 atoms): 6 s on 8 vCPUs (Intel Xeon).", "HSE06-D3(BJ) single point of a molecule in our DFT code, with a search for lower electronic states (2 atoms): 10 s on 8 vCPUs (Intel Xeon).", "rev-vdW-DF2 single point in our DFT code, with a search for lower electronic states (84 atoms): 63 s on 16 vCPUs (AMD EPYC).", "RPBE single point in our DFT code, with a search for lower electronic states (84 atoms): 44 s on 16 vCPUs (Intel Xeon).", "HSE06-D3(BJ) single point in our DFT code, with a search for lower electronic states (84 atoms): 13 s on one H200.", "rev-vdW-DF2 single points on 3 structures in our DFT code, with a search for lower electronic states (84 atoms): 289 s on 16 vCPUs (AMD EPYC).", "RPBE single points on 3 structures in our DFT code, with a search for lower electronic states (84 atoms): 237 s on 16 vCPUs (Intel Xeon).", "HSE06-D3(BJ) single points on 3 structures in our DFT code, with a search for lower electronic states (84 atoms): 37 s on one H200.", "r²SCAN+rVV10 force constants by finite differences in our DFT code, 4 runs (82 to 84 atoms): 610 to 3,200 s each on 16 vCPUs (AMD EPYC, Intel Xeon).", "r²SCAN+rVV10 force constants by finite differences in our DFT code (2 atoms): 30 s on 8 vCPUs (AMD EPYC)."]}